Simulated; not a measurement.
{"formula": "La6GeSe2S3", "space_group": "C2/m", "property": "band gap", "method": {"name": "HSE06, without phonons or spin–orbit coupling", "program": "dft", "known_error": "In our tests HSE06 closed several narrow gaps, of up to 0.3 eV, and an optical one of 0.75 eV. A zero can also be false where the real crystal has a lower symmetry."}, "notes": ["The calculation keeps the crystal's symmetry, so it could miss a gap that needs orbitals or charges to order, or atoms to pair."], "structure": {"cell": {"a": 18.5, "b": 4.26, "c": 8.479, "beta": 103.05}, "sites": [["La", "4i", 0.1619, 0, 0.5907], ["La", "4i", 0.1661, 0, 0.0744], ["La", "4i", 0.4984, 0, 0.2498], ["Ge", "2a", 0, 0, 0], ["Se", "4i", 0.3309, 0, 0.6634], ["S", "2c", 0, 0, 0.5], ["S", "4i", 0.3328, 0, 0.1681]], "relaxed_in": "r²SCAN+rVV10", "starting_structure": "a calculated one from the Alexandria database"}, "values": {"band_gap_eV": 0.0}, "ground_state": {"method": "r²SCAN+rVV10", "program": "dft", "energy_above_hull_meV_per_atom": 17, "band_gap_eV": 0.0, "magnetic_order": "none"}, "run_times": {"this_property": ["HSE06 single point with band energies (12 atoms, 64 k-points, bands at 14 k-points): 43 s on 16 vCPUs (AMD EPYC)."]}}